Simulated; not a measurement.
{"formula": "CaF2", "space_group": "Fm-3m", "property": "a dopant's or impurity's charge states, levels and formation energy", "of": {"defect": "interstitial Pd"}, "series": ["Guests between the atoms in CaF2 (Fm-3m)", "Pd between the atoms in different crystals"], "results": {"r²SCAN": {"method": {"name": "r²SCAN supercell at one k-point, searched from several starting structures in PBEsol, with more supplied afterwards, corrected for its size, and set against HSE06's band edges, with the energies of the states that are stable or nearly so from a larger supercell of 117 atoms", "program": "VASP 6.6.1 for the supercells and the alignment of the band edges, and our DFT code for the host's permittivities, gap in HSE06 and competing phases, with our own scripts for the search, the relaxations and the size correction", "known_error": "As it's run here, against 10 measured levels of interstitials (all in Si or Ge), this method was 0.08 eV off on average, or 7% of the gap (18% at worst), where guessing mid-gap is 27% off. Any that it didn't find in the gap (2) count as at its edge. That passed our mark. As it's run here, against 33 measured levels of 4d and 5d metals on a site (21 in Si or Ge), this method was 0.18 eV off on average, or 14% of the gap (35% at worst), and mostly too high, where guessing mid-gap is 26% off. Any that it didn't find in the gap (5) count as at its edge. That passed our mark. The tests of the method as it's run here weren't blind: the calculation, and our rules for which values count, were refined after results on those cases had been seen, though nothing was fitted to them. Formation energies were checked only for 8 interstitial 3d metals in Si, and were 0.43 eV (16%) from measured ones on average, and mostly too low.", "formation_energies": "They are VASP's, all lowered by 0.17 eV, which is our DFT code's difference from it on single points at a charge of +1, each with its own elements. That is because VASP's PAW files here are lighter. At a charge of +4 the shifted energy still lies about 0.35 eV above our DFT code's."}, "values": {"host_band_gap_in_HSE06_eV": 9.44, "stable_charges": null, "transition_levels": [{"charges": "+4/+3", "above_valence_band_eV": null, "below_conduction_band_eV": null}, {"charges": "+3/+2", "above_valence_band_eV": 1.07, "below_conduction_band_eV": 8.37}, {"charges": "+2/+1", "above_valence_band_eV": 3.12, "below_conduction_band_eV": 6.32}, {"charges": "+1/0", "above_valence_band_eV": 5.13, "below_conduction_band_eV": 4.31}, {"charges": "0/-2", "above_valence_band_eV": 7.63, "below_conduction_band_eV": 1.81}], "formation_energy_with_fermi_level_at_valence_band_top_eV": {"+4": null, "+3": -4.58, "+2": -3.51, "+1": -0.39, "0": 4.74, "-1": 12.62, "-2": 20.01}, "formation_energy_with_fermi_level_in_mid_gap_eV": 4.33, "growth_for_these_energies": {"favours_the_defect": "most", "chemical_potentials_from_elements_at_0_K_eV": {"Pd": 0.0}, "in_equilibrium_with": ["elemental Pd"]}, "unpaired_electrons": {"+4": 0, "+3": null, "+2": 2, "+1": 1, "0": 0, "-2": 0}, "capture_of_a_carrier": {"charge_before": 0, "captures": "hole", "zero_phonon_line_eV": 5.13, "relaxation_energy_eV": 1.68, "mean_phonon_energy_meV": 49, "huang_rhys_factor": 34.4, "classical_barrier_to_nonradiative_capture_eV": 1.77, "emission_peak_if_radiative_eV": 3.45, "emission_width_at_300_K_eV": 0.79}}, "bader_charges": {"method": "Bader's partition of r²SCAN's density in our DFT code, on VASP's structures and spins, in units of e. They are usually much smaller than formal charges.", "by_the_cell's_charge": {"+4": {"guest": 1.92, "nearest_neighbours": [{"element": "F", "count": 6, "mean_charge": -0.62, "in_the_perfect_crystal": -0.85}]}, "+3": {"guest": 1.52, "nearest_neighbours": [{"element": "F", "count": 8, "mean_charge": -0.73, "in_the_perfect_crystal": -0.85}]}, "+2": {"guest": 1.2, "nearest_neighbours": [{"element": "F", "count": 8, "mean_charge": -0.79, "in_the_perfect_crystal": -0.85}]}, "+1": {"guest": 0.69, "nearest_neighbours": [{"element": "F", "count": 8, "mean_charge": -0.82, "in_the_perfect_crystal": -0.85}]}, "0": {"guest": 0.1, "nearest_neighbours": [{"element": "Ca", "count": 6, "mean_charge": 1.66, "in_the_perfect_crystal": 1.69}, {"element": "F", "count": 8, "mean_charge": -0.84, "in_the_perfect_crystal": -0.85}]}, "−2": {"guest": -1.18, "nearest_neighbours": [{"element": "Ca", "count": 4, "mean_charge": 1.58, "in_the_perfect_crystal": 1.69}, {"element": "F", "count": 3, "mean_charge": -0.86, "in_the_perfect_crystal": -0.85}]}}}, "second_code": {"method": "Our DFT code repeated the stable states in r²SCAN as single points on VASP's structures and spins, with its own PAW files and its own energies of the elements. It then searched each for a lower electronic state, with the spin free and the atoms held. The structures, the band edges, any change in a larger supercell and any hydrogen-like estimate are taken from the first calculation, so those aren't checked.", "levels_above_valence_band": {"(+3/+2)": {"VASP_eV": 1.07, "dft_eV": 1.13, "difference_as_percent_of_the_gap": 0.6}, "(+2/+1)": {"VASP_eV": 3.12, "dft_eV": 3.17, "difference_as_percent_of_the_gap": 0.5}, "(+1/0)": {"VASP_eV": 5.13, "dft_eV": 5.12, "difference_as_percent_of_the_gap": -0.1}, "(0/−2)": {"VASP_eV": 7.63, "dft_eV": 7.61, "difference_as_percent_of_the_gap": -0.3}}, "formation_energy_from_the_elements_in_mid_gap": {"VASP_eV": 4.5, "dft_eV": 4.33, "difference_as_percent": -3.7}, "search_by_charge": {"+4": "It found no state more than 0.05 eV lower.", "+3": "It found no state more than 0.05 eV lower.", "+2": "It found no state more than 0.05 eV lower.", "+1": "It found no state more than 0.05 eV lower.", "0": "It found no state more than 0.05 eV lower.", "−2": "It found no state more than 0.05 eV lower."}}, "g0w0": {"method": "Our DFT code ran G₀W₀ from r²SCAN, without spin–orbit coupling, on the host's own cell, with a k-mesh of 4×4×4, and on the defect's closed shells, with the supercell's 60 sites and one k-point. A closed shell's quasiparticle gives the level with the atoms held, and our own code corrects that for the cell's size, taking its charge as a point. VASP's energy of the relaxation that follows is added where an electron leaves, and subtracted where one arrives. A level that takes several electrons at once is the mean of its steps. These levels weren't converged in the cell's size or checked against measurements, and a d or f level can depend strongly on the functional from which G₀W₀ starts.", "host's_gap_eV": 11.57, "levels": {"(+1/0)": {"r²SCAN's_level_as_percent_of_HSE06's_gap": 54, "G₀W₀'s_level_above_its_valence_band_eV": 6.91, "as_percent_of_its_gap": 60, "steps": [{"from_charge": 0, "to_charge": 1, "G₀W₀'s_level_with_the_atoms_held_eV": 5.17, "r²SCAN's_relaxation_energy_eV": 1.68, "change_in_a_larger_supercell_eV": 0.06}]}, "(0/−2)": {"r²SCAN's_level_as_percent_of_HSE06's_gap": 81, "G₀W₀'s_level_above_its_valence_band_eV": 9.13, "as_percent_of_its_gap": 79, "steps": [{"from_charge": 0, "to_charge": -1, "G₀W₀'s_level_with_the_atoms_held_eV": 11.25, "r²SCAN's_relaxation_energy_eV": 1.8, "change_in_a_larger_supercell_eV": -0.01, "doubt": "The guest has a host atom's site at a charge of −1 but not at 0, so this relaxation energy includes that rearrangement."}, {"from_charge": -2, "to_charge": -1, "G₀W₀'s_level_with_the_atoms_held_eV": 7.25, "r²SCAN's_relaxation_energy_eV": 1.48, "change_in_a_larger_supercell_eV": 0.09}]}}}}, "HSE06": {"method": {"name": "HSE06 supercell at one k-point, with the atoms relaxed from where r²SCAN left them after a search in PBEsol, and from the structures that were supplied afterwards, and corrected for its size, with r²SCAN's changes of energy in a larger supercell of 117 atoms", "program": "Our DFT code, after the semilocal runs in VASP 6.6.1, with our own scripts for the search, the relaxations and the size correction", "known_error": "As it's run here, against 9 measured levels of interstitials (all in Si or Ge), this method was 0.13 eV off on average, or 12% of the gap (28% at worst), where guessing mid-gap is 26% off. Any that it didn't find in the gap (2) count as at its edge. That missed our pass mark, since it lacked over a fifth of the levels. It gave no value for 1 more. As it's run here, against 33 measured levels of 4d and 5d metals on a site (21 in Si or Ge), this method was 0.12 eV off on average, or 10% of the gap (32% at worst), and mostly too high, where guessing mid-gap is 26% off. Any that it didn't find in the gap (6) count as at its edge. That passed our mark. The tests of the method as it's run here weren't blind: the calculation, and our rules for which values count, were refined after results on those cases had been seen, though nothing was fitted to them."}, "values": {"host_band_gap_eV": 9.44, "stable_charges": null, "transition_levels": [{"charges": "+4/+2", "above_valence_band_eV": null, "below_conduction_band_eV": null}, {"charges": "+2/+1", "above_valence_band_eV": 3.13, "below_conduction_band_eV": 6.32}, {"charges": "+1/0", "above_valence_band_eV": 5.24, "below_conduction_band_eV": 4.2}, {"charges": "0/-2", "above_valence_band_eV": 7.77, "below_conduction_band_eV": 1.67}], "capture_of_a_carrier": {"charge_before": 0, "captures": "hole", "zero_phonon_line_eV": 5.24, "relaxation_energy_eV": 1.8, "mean_phonon_energy_meV": 48, "huang_rhys_factor": 37.9, "classical_barrier_to_nonradiative_capture_eV": 1.64, "emission_peak_if_radiative_eV": 3.44, "emission_width_at_300_K_eV": 0.81}}}, "DD-RSH-CAM": {"method": {"name": "DD-RSH-CAM supercell at one k-point, with the atoms relaxed from where r²SCAN left them after a search in PBEsol, and from the structures that were supplied afterwards, and corrected for its size, with r²SCAN's changes of energy in a larger supercell of 117 atoms", "program": "Our DFT code, after the semilocal runs in VASP 6.6.1, with our own scripts for the search, the relaxations and the size correction", "known_error": "As it's run here, against 9 measured levels of interstitials (all in Si or Ge), this method was 0.23 eV off on average, or 20% of the gap (54% at worst), and mostly too high, where guessing mid-gap is 26% off. Any that it didn't find in the gap (2) count as at its edge. That missed our pass mark, since it lacked over a fifth of the levels. It gave no value for 1 more. As it's run here, against 31 measured levels of 4d and 5d metals on a site (21 in Si or Ge), this method was 0.17 eV off on average, or 13% of the gap (32% at worst), and mostly too high, where guessing mid-gap is 25% off. Any that it didn't find in the gap (6) count as at its edge. That passed our mark. It gave no value for 2 more. The tests of the method as it's run here weren't blind: the calculation, and our rules for which values count, were refined after results on those cases had been seen, though nothing was fitted to them."}, "values": {"host_band_gap_eV": 13.34, "stable_charges": null, "transition_levels": [{"charges": "+4/+2", "above_valence_band_eV": null, "below_conduction_band_eV": null}, {"charges": "+2/+1", "above_valence_band_eV": 6.06, "below_conduction_band_eV": 7.29}, {"charges": "+1/0", "above_valence_band_eV": 8.45, "below_conduction_band_eV": 4.89}, {"charges": "0/-2", "above_valence_band_eV": 10.85, "below_conduction_band_eV": 2.5}], "capture_of_a_carrier": {"charge_before": 2, "captures": "electron", "zero_phonon_line_eV": 7.29, "relaxation_energy_eV": 2.37, "mean_phonon_energy_meV": 54, "huang_rhys_factor": 43.8, "classical_barrier_to_nonradiative_capture_eV": 2.56, "emission_peak_if_radiative_eV": 4.92, "emission_width_at_300_K_eV": 0.95}}}}, "agreement": "This defect has no settled list of stable charges in r²SCAN, HSE06 or DD-RSH-CAM, so the functionals aren't compared on those, or on whether it has donor or acceptor levels. Of the levels that can be compared, (+2/+1) differs most: r²SCAN, HSE06 and DD-RSH-CAM put it 33%, 33% and 45% of the way up their gaps, and differ by 12% of the gap. Levels that aren't settled in r²SCAN, HSE06 and DD-RSH-CAM are left out of this comparison, and may differ more. These results aren't independent: they share the structures that were supplied, the hybrids otherwise start from r²SCAN's structures and spins, or from each other's, and try no other charge, and r²SCAN takes HSE06's band edges.", "formation_energy_from_the_elements_in_mid_gap": {"about": "The guest comes from its element at 0 K, and any atom that it replaces returns to its own, so no compound limits their chemical potentials. The Fermi level is in the middle of HSE06's gap, and each method has its own lowest charge there. The elements have r²SCAN's structures and magnetic orders in each method, but for weak moments and moves worth under 0.05 eV, and any change that r²SCAN found in a larger supercell is added in each. Unless it's noted otherwise, the r²SCAN and rev-vdW-DF2 values are VASP's, shifted by our DFT code's difference from it on single points in r²SCAN. The HSE06 value comes from the same code and supercells as its levels, with no dispersion forces. The rev-vdW-DF2 value comes from single points in VASP on r²SCAN's structures and spins, at each charge within 0.5 eV of the lowest in r²SCAN. HSE06's and rev-vdW-DF2's formation energies haven't been checked against measurements.", "r²SCAN": {"program": "VASP, shifted towards our DFT code", "charge": 1, "energy_eV": 4.33}, "HSE06": {"no_value": "It isn't settled in this method."}, "rev-vdW-DF2": {"program": "VASP, shifted towards our DFT code", "charge": 1, "energy_eV": 4.8}, "agreement": {"on_the_sign": "they agree", "spread_eV": 0.47, "spread_as_percent_of_the_mean_size": 10}}, "explaining_quantities": {"about": "These are for the first supercell, and the charges that came out stable, except those whose energy is only an estimate. Each functional relaxes from the last one's structure, and stops once it's predicted to gain under 8 meV more (16 in r²SCAN, after its first step), so distances may be a few hundredths of an Å off its own minimum, or still the last one's. One k-point can split bonds that should be equal, by as much as 6% for a soft centre in a narrow gap, and so a splitting of that size doesn't show a real distortion. A guest's move off its site may be false too. Orbitals are Kohn–Sham ones at the supercell's one k-point, which misses the band edges, and count from that functional's own valence-band top with no correction for the cell's charge, so they aren't transition levels. The nearest atoms needn't all be bonded.", "host_band_edges_on_r²SCAN's_structure_with_the_mean_potentials_aligned": {"r²SCAN": {"valence_band_top_eV": 0.0, "conduction_band_bottom_eV": 8.04}, "HSE06": {"valence_band_top_eV": -1.04, "conduction_band_bottom_eV": 8.41}}, "host_static_permittivity_in_r²SCAN_principal_values": [7.2, 7.2, 7.2], "r²SCAN": {"moments_and_shares": "within VASP's atomic spheres", "by_charge": {"+4": {"is_settled": false, "nearest_atoms_Å": {"F": [1.9, 1.9, 1.9, 1.91, 1.94, 1.95]}, "largest_move_of_a_host_atom_Å": 2.57, "the_cell's_moment_μB": 0, "highest_filled_orbital": {"eV": -0.26, "percent_on_the_guest": 3}, "lowest_empty_orbital": {"eV": 2.18, "percent_on_the_guest": 60}}, "+3": {"is_settled": false, "nearest_atoms_Å": {"F": [2.18, 2.18, 2.18, 2.18, 2.18, 2.18, 2.18, 2.18]}, "largest_move_of_a_host_atom_Å": 0.28, "the_cell's_moment_μB": 3, "moment_on_the_guest_μB": 1.83, "highest_filled_orbital": {"eV": -0.33, "percent_on_the_guest": 27}, "lowest_empty_orbital": {"eV": 1.49, "percent_on_the_guest": 64}}, "+2": {"is_settled": false, "nearest_atoms_Å": {"F": [2.2, 2.2, 2.2, 2.2, 2.2, 2.2, 2.48, 2.48]}, "largest_move_of_a_host_atom_Å": 0.24, "the_cell's_moment_μB": 2, "moment_on_the_guest_μB": 1.48, "highest_filled_orbital": {"eV": 1.03, "percent_on_the_guest": 71}, "lowest_empty_orbital": {"eV": 2.62, "percent_on_the_guest": 76}}, "+1": {"is_settled": false, "nearest_atoms_Å": {"F": [2.21, 2.21, 2.41, 2.41, 2.44, 2.44, 2.44, 2.44]}, "largest_move_of_a_host_atom_Å": 0.16, "the_cell's_moment_μB": 1, "moment_on_the_guest_μB": 0.86, "highest_filled_orbital": {"eV": 2.92, "percent_on_the_guest": 85}, "lowest_empty_orbital": {"eV": 4.0, "percent_on_the_guest": 85}}, "0": {"is_settled": false, "no_atom_moved_in_this_functional": true, "nearest_atoms_Å": {"F": [2.47, 2.47, 2.47, 2.47, 2.47, 2.47, 2.47, 2.47], "Ca": [2.79, 2.79, 2.8, 2.8]}, "largest_move_of_a_host_atom_Å": 0.12, "the_cell's_moment_μB": 0, "highest_filled_orbital": {"eV": 4.6, "percent_on_the_guest": 90}, "lowest_empty_orbital": {"eV": 7.53, "percent_on_the_guest": 48}}, "-2": {"is_settled": false, "nearest_atoms_Å": {"Ca": [2.49, 2.51, 2.65, 2.8], "F": [2.81, 2.86, 3.02, 3.1]}, "largest_move_of_a_host_atom_Å": 3.91, "the_cell's_moment_μB": 0, "highest_filled_orbital": {"eV": 5.09, "percent_on_the_guest": 66}, "lowest_empty_orbital": {"eV": 7.8, "percent_on_the_guest": 31}}}}, "HSE06": {"moments_and_shares": "Hirshfeld's and Voronoi's, in our DFT code", "by_charge": {"+4": {"is_settled": false, "nearest_atoms_Å": {"F": [1.88, 1.88, 1.88, 1.88, 1.92, 1.92]}, "largest_move_of_a_host_atom_Å": 2.58, "the_cell's_moment_μB": 0, "highest_filled_orbital": {"eV": -0.24, "percent_on_the_guest": 6}, "lowest_empty_orbital": {"eV": 4.2, "percent_on_the_guest": 55}}, "+2": {"is_settled": false, "nearest_atoms_Å": {"F": [2.18, 2.18, 2.18, 2.18, 2.19, 2.19, 2.49, 2.49]}, "largest_move_of_a_host_atom_Å": 0.26, "the_cell's_moment_μB": 2, "moment_on_the_guest_μB": 1.49, "highest_filled_orbital": {"eV": 1.09, "percent_on_the_guest": 62}, "lowest_empty_orbital": {"eV": 4.76, "percent_on_the_guest": 73}}, "+1": {"is_settled": false, "nearest_atoms_Å": {"F": [2.2, 2.2, 2.42, 2.42, 2.43, 2.43, 2.43, 2.43]}, "largest_move_of_a_host_atom_Å": 0.18, "the_cell's_moment_μB": 1, "moment_on_the_guest_μB": 0.84, "highest_filled_orbital": {"eV": 2.94, "percent_on_the_guest": 78}, "lowest_empty_orbital": {"eV": 6.28, "percent_on_the_guest": 79}}, "0": {"is_settled": false, "no_atom_moved_in_this_functional": true, "nearest_atoms_Å": {"F": [2.47, 2.47, 2.47, 2.47, 2.47, 2.47, 2.47, 2.47], "Ca": [2.79, 2.79, 2.8, 2.8]}, "largest_move_of_a_host_atom_Å": 0.12, "the_cell's_moment_μB": 0, "highest_filled_orbital": {"eV": 4.68, "percent_on_the_guest": 84}, "lowest_empty_orbital": {"eV": 9.1, "percent_on_the_guest": 30}}, "-2": {"is_settled": false, "nearest_atoms_Å": {"Ca": [2.5, 2.52, 2.66, 2.81], "F": [2.83, 2.9, 3.04, 3.12]}, "largest_move_of_a_host_atom_Å": 3.89, "the_cell's_moment_μB": 0, "highest_filled_orbital": {"eV": 5.98, "percent_on_the_guest": 51}, "lowest_empty_orbital": {"eV": 9.2, "percent_on_the_guest": 26}}}}, "DD-RSH-CAM": {"moments_and_shares": "Hirshfeld's and Voronoi's, in our DFT code", "by_charge": {"+4": {"is_settled": false, "nearest_atoms_Å": {"F": [1.84, 1.84, 1.85, 1.85, 1.87, 1.87]}, "largest_move_of_a_host_atom_Å": 2.57, "the_cell's_moment_μB": 0, "highest_filled_orbital": {"eV": -0.25, "percent_on_the_guest": 2}, "lowest_empty_orbital": {"eV": 8.96, "percent_on_the_guest": 58}}, "+2": {"is_settled": false, "nearest_atoms_Å": {"F": [2.15, 2.15, 2.16, 2.16, 2.16, 2.16, 2.49, 2.49]}, "largest_move_of_a_host_atom_Å": 0.27, "the_cell's_moment_μB": 2, "moment_on_the_guest_μB": 1.63, "highest_filled_orbital": {"eV": 1.1, "percent_on_the_guest": 60}, "lowest_empty_orbital": {"eV": 10.17, "percent_on_the_guest": 77}}, "+1": {"is_settled": false, "nearest_atoms_Å": {"F": [2.19, 2.19, 2.41, 2.41, 2.42, 2.42, 2.42, 2.42]}, "largest_move_of_a_host_atom_Å": 0.18, "the_cell's_moment_μB": 1, "moment_on_the_guest_μB": 0.88, "highest_filled_orbital": {"eV": 3.44, "percent_on_the_guest": 80}, "lowest_empty_orbital": {"eV": 11.83, "percent_on_the_guest": 78}}, "0": {"is_settled": false, "nearest_atoms_Å": {"F": [2.47, 2.47, 2.47, 2.47, 2.47, 2.47, 2.47, 2.47], "Ca": [2.79, 2.79, 2.79, 2.79]}, "largest_move_of_a_host_atom_Å": 0.12, "the_cell's_moment_μB": 0, "highest_filled_orbital": {"eV": 5.32, "percent_on_the_guest": 85}, "lowest_empty_orbital": {"eV": 13.36, "percent_on_the_guest": 26}}, "-2": {"is_settled": false, "nearest_atoms_Å": {"Ca": [2.53, 2.55, 2.64, 2.83], "F": [2.81, 2.92, 3.07, 3.16]}, "largest_move_of_a_host_atom_Å": 3.87, "the_cell's_moment_μB": 0, "highest_filled_orbital": {"eV": 8.1, "percent_on_the_guest": 51}, "lowest_empty_orbital": {"eV": 13.2, "percent_on_the_guest": 26}}}}}, "structure": {"host": {"relaxed_in": "r²SCAN", "relaxed_by": "our DFT code", "cell": {"a": 5.438}, "sites": [["Ca", "4a", 0, 0, 0], ["F", "8c", 0.25, 0.25, 0.25]], "starting_structure": "a measured one from the Crystallography Open Database"}, "defect_in_r²SCAN": {"supercell_vectors_Å": [[-2.719, 5.438, 8.157], [8.157, 5.438, 2.719], [-8.157, 5.438, -2.719]], "the_16_nearest_atoms_from_the_guest_by_charge_Å": {"+4, not settled": [["F", -0.98, 1.25, 1.03], ["F", 1.01, 1.22, -1.04], ["F", -1.33, 0.3, -1.33], ["F", 1.34, 0.3, 1.33], ["F", -1.03, -1.28, 1.03], ["F", 1.02, -1.31, -1.02], ["F", 1.45, -2.34, 1.48], ["F", -1.46, -2.35, -1.47], ["Ca", -0.02, -3.18, 0.02], ["Ca", -2.83, 2.22, 0.06], ["Ca", 2.84, 2.22, -0.05], ["Ca", -0.03, 2.26, -2.88], ["Ca", 0.03, 2.26, 2.88], ["F", -1.37, 3.26, -1.36], ["F", 1.38, 3.26, 1.36], ["Ca", 2.82, -0.63, -2.71]], "+3, not settled": [["F", -1.26, 1.26, 1.25], ["F", 1.26, -1.26, -1.25], ["F", -1.25, 1.26, -1.26], ["F", 1.26, 1.26, -1.25], ["F", -1.25, -1.26, -1.26], ["F", 1.25, -1.26, 1.26], ["F", -1.26, -1.26, 1.25], ["F", 1.25, 1.26, 1.26], ["Ca", -2.97, 0.0, -0.01], ["Ca", 0.02, 0.0, -2.98], ["Ca", 2.98, 0.0, 0.02], ["Ca", -0.01, 0.0, 2.98], ["Ca", 0.0, 3.0, 0.0], ["Ca", 0.0, -3.0, 0.0], ["F", -4.05, -1.37, 1.37], ["F", -4.05, 1.37, 1.37]], "+2, not settled": [["F", 1.31, -1.19, 1.31], ["F", -1.31, 1.19, -1.31], ["F", 1.3, 1.3, -1.2], ["F", -1.3, -1.31, 1.2], ["F", -1.22, 1.3, 1.29], ["F", 1.22, -1.31, -1.29], ["F", -1.41, -1.45, -1.43], ["F", 1.41, 1.45, 1.43], ["Ca", 0.03, 0.05, 2.92], ["Ca", -0.04, -0.05, -2.92], ["Ca", 2.93, 0.05, 0.06], ["Ca", -2.93, -0.05, -0.06], ["Ca", 0.05, 2.95, 0.06], ["Ca", -0.06, -2.95, -0.05], ["F", 1.37, -4.01, 1.35], ["F", -1.37, 4.01, -1.35]], "+1, not settled": [["F", -1.27, -1.28, -1.27], ["F", 1.27, 1.28, 1.28], ["F", 1.36, -1.43, 1.37], ["F", -1.36, 1.43, -1.37], ["F", -1.44, 1.39, 1.4], ["F", 1.44, -1.38, -1.4], ["F", -1.4, -1.39, 1.43], ["F", 1.4, 1.39, -1.43], ["Ca", -2.86, 0.03, 0.03], ["Ca", 2.86, -0.02, -0.03], ["Ca", 0.04, 0.02, -2.86], ["Ca", -0.04, -0.02, 2.86], ["Ca", 0.02, -2.87, 0.02], ["Ca", -0.02, 2.88, -0.03], ["F", 1.37, 1.36, 4.04], ["F", -1.37, -1.35, -4.05]], "0, not settled": [["F", -1.42, -1.42, -1.43], ["F", -1.42, 1.42, 1.43], ["F", -1.42, 1.43, -1.43], ["F", -1.42, -1.43, 1.43], ["F", 1.44, -1.42, 1.42], ["F", 1.43, 1.43, 1.42], ["F", 1.43, 1.42, -1.43], ["F", 1.43, -1.42, -1.43], ["Ca", -2.79, 0.0, 0.0], ["Ca", 0.0, 0.0, 2.79], ["Ca", 0.01, 0.0, -2.8], ["Ca", 2.8, 0.0, 0.0], ["Ca", 0.01, 2.8, 0.0], ["Ca", 0.01, -2.8, 0.0], ["F", -4.09, -1.36, 1.37], ["F", -1.36, 4.1, 1.36]], "-2, not settled": [["Ca", -1.07, 1.82, -1.32], ["Ca", -1.01, -1.46, 1.78], ["Ca", 1.94, -1.33, -1.22], ["Ca", 1.82, 1.48, 1.54], ["F", 0.58, -2.75, 0.21], ["F", 0.73, -0.1, -2.76], ["F", 0.53, 2.97, 0.19], ["F", 0.57, 0.07, 3.05], ["F", 3.26, 0.11, 0.18], ["F", -3.14, 1.05, -0.79], ["F", -1.97, 0.24, -2.8], ["F", -2.13, -2.78, 0.17], ["F", -3.18, -0.88, 1.23], ["F", 0.55, -2.7, -2.55], ["F", -2.1, 0.14, 3.11], ["F", -2.21, 3.04, 0.25]]}}}, "notes": {"on all the methods": ["Charges from +4 to −2 were calculated, in a supercell of 60 atoms whose images lie 10.2 Å apart. There, at one mean-value k-point, away from Γ, VASP relaxed 194 defect structures with PBEsol, and then, with r²SCAN, the best at each charge that the defect held. A relaxation stops, often at its first step in the second functional, once it is predicted to gain under 4 meV more in the first or 8 meV in the second (16 after its first step), and that gain is counted. One that runs out of steps may have up to 50 meV left. The size correction (after Kumagai and Oba) uses a static permittivity of 7.2. Of the structures in PBEsol, 152 began from random places, at charges of +4, +3, +2, +1, 0, −1 and −2, and five of these came to no usable end. An earlier best structure at each such charge was also relaxed further in PBEsol, towards a tolerance of 0.2 meV. Where PBEsol left other forms near the best there, the lowest few were relaxed in r²SCAN too. Last, eleven in PBEsol began from the best structure of a nearby charge. That stage, with its finds carried to nearby charges, lowered the first supercell's own state by 0.55 eV at −1 and 1.94 eV at −2. Since the first supercell's size can decide between close structures, one more of them, at a charge of +1, was relaxed in r²SCAN in a larger one too. No clearly lower state came of that. After all that, two more structures were supplied, since other runs of ours suggested a lower state or a further stable charge. At −2 there was one that we had reached by relaxations, at this charge or others, from a starting structure with the guest in a host atom's place and that atom beside it. At +4 there was one that we had reached by relaxations, at this charge or others, from a structure that our searches by DFT had found for another guest in this crystal. Each was relaxed in r²SCAN in the first supercell and, if it was sound there, in the larger one, which decides. That lowered r²SCAN's own state by 1.25 eV at +4 and 0.13 eV at −2. Each form that we had reached so was also tried in PBEsol at any nearby charge where it seemed promising, and only the best were supplied.", "No charge more positive than +4 was calculated, though it may reach one, so a level may be missing, and the formation energy too high.", "But for what was supplied, only its likeliest places and some random ones were calculated, so a lower one may have been missed.", "A guest that takes a host atom's site, and leaves that atom between the others, can count as this defect too, but the search often misses such forms. The values aren't compared with those of the two as separate defects, which may cost less.", "At a charge of −2 it has in effect taken one F's site in the first supercell, so the atom without a site is the host's.", "At a charge of +4 it has pushed one Ca so far that it may have taken that atom's site, and left that atom as the interstitial. The two may then cost less apart.", "Only the nearest neighbours are listed, so longer bonds may be left out.", "Every value leaves out spin–orbit coupling, which in r²SCAN hardly changes the host's gap.", "The host was relaxed with its symmetry kept. On a coarser k-mesh that both codes took, VASP's gap with the supercell's PAW files differs from our DFT code's in HSE06 by −0.006 eV (−0.1%), and in DD-RSH-CAM by −0.030 eV (−0.2%).", "DD-RSH-CAM's share of exact exchange comes from the electronic permittivity in r²SCAN, and wasn't made self-consistent. Fitted to the screening in the random-phase approximation on r²SCAN's bands, its inverse range is 1.51 Å⁻¹.", "The search can still miss a lower structure. In 91 settled defects of a random sample, twelve further random starting structures at each charge that they held lowered the least energy at some Fermi level by over 0.1 eV in 11, in r²SCAN's first supercell. The median of those falls was 0.4 eV (17% of the gap), and the largest 1.9 eV. Counting unstable charges too, 27 of 424 states fell by over 0.1 eV. This record's search had one more round than was tested there, and how often that still misses a structure wasn't measured.", "To scale any error here, 0.1 eV is 1.1% of this crystal's gap in HSE06. The tests and other runs of ours that the methods' notes cite mostly used earlier builds of the programs."], "on r²SCAN": ["In r²SCAN the two codes differ on the level (+4/+3) by 0.24 eV, or 3% of the gap.", "Aligned by the mean electrostatic potential, HSE06's valence-band top lies 1.04 eV below r²SCAN's, and its conduction-band bottom 0.37 eV above r²SCAN's, whose gap is 8.04 eV with the supercell's settings. Unless it is said below, a deep level stays put while those edges move, so its depth changes by that edge's shift.", "With r²SCAN, VASP also relaxed the states that are stable or nearly so in a larger supercell, of 117 atoms whose images lie 12.8 Å apart, and corrected them likewise. That changed their energies by +0.36 eV at +4, −0.20 eV at +3, −0.20 eV at +2, −0.08 eV at +1, −0.02 eV at 0, −0.03 eV at −1 and +0.06 eV at −2. The results include those changes, while the structures and the relaxation that follows a capture are the first cell's. Any other charge takes the change of the nearest one that was repeated. Counting from the valence-band top, the first cell alone gave (+4/+2) at 1.28 eV; (+2/+1) at 3.00 eV; (+1/0) at 5.08 eV; (0/−2) at 7.59 eV. Not all of that is settled. A still larger cell might move (+4/+3) and (+2/+1) by up to as much again, either way.", "The level (0/−2) takes more than one electron at once (negative U), and there the charge −1 lies 0.24 eV higher.", "At a charge of +2, with two unpaired electrons and 73% of the atoms' spin on one Pd, it has 8 F at 2.20 to 2.48 Å. At a charge of +1, with one unpaired electron and 84% of the atoms' spin on one Pd, it has 8 F at 2.21 to 2.44 Å. At a charge of +3, with three unpaired electrons and 61% of the atoms' spin on one Pd, it has 8 F at 2.18 Å. At a charge of +4, it has 6 F at 1.90 to 1.95 Å, and one Ca atom has moved 2.6 Å away from it. At a charge of 0, it has 8 F at 2.47 Å and 6 Ca at 2.80 Å.", "At a charge of 0 the defect can capture a hole from the valence-band top, which frees 5.13 eV. The atoms then move, by 2.3 amu^½ Å in mass-weighted distance, and give 1.68 eV to phonons, so the emission peaks at 3.45 eV. Of that relaxation, 0.64 eV is the correction for the cell's size, mostly for the ions' polarisation beyond it. The motion and its forces are only those within the cell. By the forces that set off that motion, the phonons' mean energy is 49 meV, and so the Huang–Rhys factor is 34. That makes the band 0.67 eV wide at half its height in the cold, and 0.79 eV at 300 K. The two states' parabolas cross 1.8 eV up, which is the classical barrier to capture without light. Any error in HSE06's gap passes into these energies. Stiff modes rule the phonons' mean energy, so the Huang–Rhys factor is a lower bound. This isn't the light of a transition within Pd's own d or f shells, which wasn't calculated. The hole is taken from its band's edge, though by this method it first traps itself in this crystal, by 1.76 eV, which would lower the zero-phonon line by as much. In our tests of an earlier version of this method in GaN, emission peaks were 0.15 to 0.9 eV too low, or 4 to 26% of its gap.", "Where Pd has a partly filled d or f shell, its levels are less sure, since r²SCAN misplaces such a shell. The spin isn't settled, since in the first supercell, with one unpaired electron the charge of +3 lies only about 0.15 eV higher than with three. At a charge of +4 the search's last stage found a form 1.7 eV lower in PBEsol. It isn't counted, since it moved atoms too far out for this cell, may have distorted the crystal as a whole, or didn't settle in r²SCAN, so such a state isn't ruled out, and the energy and levels at that charge may be off by as much. The study stops at a charge of −2, though the defect may have room for more electrons. So a level may be missing, and the formation energy too high where the Fermi level is high.", "At a charge of +4 a lower form was found that couldn't be counted, so its energy and levels aren't settled.", "These numbers aren't settled, and are only for information. The charges that came out stable are +4, +3, +2, +1, 0 and −2. With the Fermi level at the valence-band top, the formation energy came out at −5.50 eV at a charge of +4. Counted from the valence-band top, the runs put the level (+4/+3) at 0.92 eV.", "With the Fermi level less than 1.75 eV above the valence-band top its energy is below zero, so it would form until it had pushed the Fermi level back.", "The size correction reaches 4.8 eV in the first supercell, so the energy at a charge of +4, +3 and +2 is less sure. By this method, the last hole at a charge of +3 is bound hardly more deeply, if at all, than one that traps itself in the perfect crystal, which gains 1.76 eV with its self-interaction avoided. So it may belong or pass to the host, and that charge may not be stable. Its structure at a charge of −2 isn't described here, and may differ by bonds that are broken or made. HSE06 often makes so wide a gap too narrow, by a few tenths of an eV or, in the widest, by over 2 eV, so levels may lie further from one edge or both than is given, and one just inside the true gap may be missed. The edges' error also passes into the formation energies of charged states, and of those with a shallow or localised carrier.", "The chemical potentials rest on energies at 0 K in r²SCAN, by our DFT code, of the elements, the host and any competing phases, each relaxed within its symmetry and searched for lower magnetic states in small cells. Those phases were picked from lists of known and predicted crystals by earlier calculations and learned potentials' estimates, so one may have been missed. Unmeasured cells that seem to be only the host with a little of the guest weren't counted."], "on HSE06": ["Our DFT code then relaxed the perfect cell and ten of the defect's structures in HSE06, on the same lattice. The perfect cell's atoms hardly moved. The valence-band top is the perfect cell's highest level, moved by HSE06's step from its k-point to the true top, and the gap of 9.4 eV is HSE06's by our DFT code.", "The study in r²SCAN has these doubts. At a charge of +4 a lower form was found that couldn't be counted, so its energy and levels aren't settled. The hybrid started only from what was supplied, and from that study's structures, so a level beside a charge of +4 isn't settled here either.", "At each structure's end our DFT code searched for a lower electronic state, with the net spin free. The atoms were held in that search, so it can miss a state that is lower only once they have moved. For the states that count it found none more than 0.03 eV lower.", "Last, this hybrid relaxed the defect straight from each supplied structure. At +4 and −2 that gave the state that counts, whose gain on relaxing is from there.", "With r²SCAN, VASP also relaxed the states that are stable or nearly so in a larger supercell, of 117 atoms whose images lie 12.8 Å apart, and corrected them likewise. That changed their energies by +0.36 eV at +4, −0.20 eV at +3, −0.20 eV at +2, −0.08 eV at +1, −0.02 eV at 0, −0.03 eV at −1 and +0.06 eV at −2. HSE06 wasn't run in that cell, and its energies at those charges are given the same changes. A still larger cell might move a level by up to as much again, either way. Any other charge takes the change of the nearest one that was repeated.", "As the Fermi level rises through the gap, the defect's charge seems to go from +4 to +2, then +1, then 0, then −2. (+4/+2) isn't settled, and came out 1.12 eV above the valence-band top and 8.32 eV below the conduction-band bottom. It takes more than one electron at once (negative U), and there the charge +3 lies 0.33 eV higher. (+2/+1) lies 3.13 eV above the valence-band top and 6.32 eV below the conduction-band bottom. (+1/0) lies 5.24 eV above the valence-band top and 4.20 eV below the conduction-band bottom. (0/−2) lies 7.77 eV above the valence-band top and 1.67 eV below the conduction-band bottom. It takes more than one electron at once (negative U), and there the charge −1 lies 0.25 eV higher.", "Counting from the valence-band top, the study from r²SCAN's energies, in the same gap, has (+4/+3) at 0.92 eV; (+3/+2) at 1.07 eV; (+2/+1) at 3.12 eV; (+1/0) at 5.13 eV; (0/−2) at 7.63 eV. Not all of that study's levels are settled.", "At a charge of +2, with two unpaired electrons and 75% of the atoms' spin on one Pd, it has 8 F at 2.18 to 2.49 Å. At a charge of +1, with one unpaired electron and 84% of the atoms' spin on one Pd, it has 8 F at 2.20 to 2.43 Å. At a charge of +4, it has 6 F at 1.88 to 1.92 Å, and one Ca atom has moved 2.6 Å away from it. At a charge of 0, it has 8 F at 2.47 Å and 6 Ca at 2.80 Å. At a charge of −2, it has 4 Ca at 2.50 to 2.81 Å and 3 F at 2.83 to 3.04 Å, and one F atom has moved 3.9 Å away from it.", "The defect's own relaxation in HSE06 gained 0.08 eV at +4, 0.03 eV at +3, 0.04 eV at +2, 0.02 eV at +1, 0.00 eV at 0, 0.03 eV at −1 and 0.03 eV at −2.", "At a charge of 0 the defect can capture a hole from the valence-band top, which frees 5.24 eV. The atoms then move, by 2.6 amu^½ Å in mass-weighted distance, and give 1.80 eV to phonons, so the emission peaks at 3.44 eV. Of that relaxation, 0.69 eV is the correction for the cell's size, mostly for the ions' polarisation beyond it. The motion and its forces are only those within the cell. By the forces that set off that motion, the phonons' mean energy is 48 meV, and so the Huang–Rhys factor is 38. That makes the band 0.69 eV wide at half its height in the cold, and 0.81 eV at 300 K. The two states' parabolas cross 1.6 eV up, which is the classical barrier to capture without light. Any error in HSE06's gap passes into these energies. Stiff modes rule the phonons' mean energy, so the Huang–Rhys factor is a lower bound. This isn't the light of a transition within Pd's own d or f shells, which wasn't calculated. This hybrid's light, as it's calculated here, wasn't checked against measurement.", "Where Pd has a partly filled d or f shell, its levels are less sure, since its starting structures and spins come mostly from semilocal functionals, and a hybrid too can misplace such a shell. At a charge of +4 the search's last stage found a form 1.7 eV lower in PBEsol. It isn't counted, since it moved atoms too far out for this cell, may have distorted the crystal as a whole, or didn't settle in r²SCAN, so such a state isn't ruled out, and the energy and levels at that charge may be off by as much. The study stops at a charge of −2, though the defect may have room for more electrons. So a level may be missing where the Fermi level is high.", "HSE06 often makes so wide a gap too narrow, by a few tenths of an eV or, in the widest, by over 2 eV, so levels may lie further from one edge or both than is given, and one just inside the true gap may be missed."], "on DD-RSH-CAM": ["Our DFT code then relaxed the perfect cell and ten of the defect's structures in DD-RSH-CAM, on the same lattice. The perfect cell's atoms hardly moved. The valence-band top is the perfect cell's highest level, moved by DD-RSH-CAM's step from its k-point to the true top, and the gap of 13.3 eV is DD-RSH-CAM's by our DFT code. DD-RSH-CAM's share of exact exchange falls from 100% at short range to 46% at long range, which is the inverse of the crystal's electronic permittivity, and is half way between at 0.3 Å.", "The study in r²SCAN has these doubts. At a charge of +4 a lower form was found that couldn't be counted, so its energy and levels aren't settled. The hybrid started only from what was supplied, and from that study's structures, so a level beside a charge of +4 isn't settled here either.", "At each structure's end our DFT code searched for a lower electronic state, with the net spin free. The atoms were held in that search, so it can miss a state that is lower only once they have moved. For the states that count it found none more than 0.03 eV lower.", "Last, this hybrid relaxed the defect straight from each supplied structure. At +4 and −2 that gave the state that counts, whose gain on relaxing is from there.", "With r²SCAN, VASP also relaxed the states that are stable or nearly so in a larger supercell, of 117 atoms whose images lie 12.8 Å apart, and corrected them likewise. That changed their energies by +0.36 eV at +4, −0.20 eV at +3, −0.20 eV at +2, −0.08 eV at +1, −0.02 eV at 0, −0.03 eV at −1 and +0.06 eV at −2. DD-RSH-CAM wasn't run in that cell, and its energies at those charges are given the same changes. A still larger cell might move a level by up to as much again, either way. Any other charge takes the change of the nearest one that was repeated.", "As the Fermi level rises through the gap, the defect's charge seems to go from +4 to +2, then +1, then 0, then −2. (+4/+2) isn't settled, and came out 3.41 eV above the valence-band top and 9.93 eV below the conduction-band bottom. It takes more than one electron at once (negative U), and there the charge +3 lies 0.37 eV higher. (+2/+1) lies 6.06 eV above the valence-band top and 7.29 eV below the conduction-band bottom. (+1/0) lies 8.45 eV above the valence-band top and 4.89 eV below the conduction-band bottom. (0/−2) lies 10.85 eV above the valence-band top and 2.50 eV below the conduction-band bottom. It takes more than one electron at once (negative U), and there the charge −1 lies 0.26 eV higher.", "Counting from the valence-band top, the study from r²SCAN's energies, in HSE06's gap of 9.4 eV, has (+4/+3) at 0.92 eV; (+3/+2) at 1.07 eV; (+2/+1) at 3.12 eV; (+1/0) at 5.13 eV; (0/−2) at 7.63 eV. That puts (+4/+3) 8.53 eV, (+3/+2) 8.37 eV, (+2/+1) 6.32 eV, (+1/0) 4.31 eV and (0/−2) 1.81 eV below HSE06's conduction-band bottom. Not all of that study's levels are settled.", "At a charge of +2, with two unpaired electrons and 81% of the atoms' spin on one Pd, it has 8 F at 2.15 to 2.49 Å. At a charge of +1, with one unpaired electron and 88% of the atoms' spin on one Pd, it has 8 F at 2.19 to 2.42 Å. At a charge of +4, it has 6 F at 1.84 to 1.87 Å, and one Ca atom has moved 2.6 Å away from it. At a charge of 0, it has 8 F at 2.47 Å and 6 Ca at 2.79 Å. At a charge of −2, it has 4 Ca at 2.53 to 2.83 Å and 3 F at 2.81 to 3.07 Å, and one F atom has moved 3.9 Å away from it.", "The defect's own relaxation in DD-RSH-CAM gained 0.42 eV at +4, 0.24 eV at +3, 0.12 eV at +2, 0.04 eV at +1, 0.00 eV at 0, 0.08 eV at −1 and 0.10 eV at −2.", "At a charge of +2 the defect can capture an electron from the conduction-band bottom, which frees 7.29 eV. The atoms then move, by 3.4 amu^½ Å in mass-weighted distance, and give 2.37 eV to phonons, so the emission peaks at 4.92 eV. Of that relaxation, 0.70 eV is the correction for the cell's size, mostly for the ions' polarisation beyond it. The motion and its forces are only those within the cell. By the forces that set off that motion, the phonons' mean energy is 54 meV, and so the Huang–Rhys factor is 44. That makes the band 0.84 eV wide at half its height in the cold, and 0.95 eV at 300 K. The two states' parabolas cross 2.6 eV up, which is the classical barrier to capture without light. Any error in DD-RSH-CAM's gap passes into these energies. Stiff modes rule the phonons' mean energy, so the Huang–Rhys factor is a lower bound. This isn't the light of a transition within Pd's own d or f shells, which wasn't calculated. This hybrid's light, as it's calculated here, wasn't checked against measurement.", "Where Pd has a partly filled d or f shell, its levels are less sure, since its starting structures and spins come mostly from semilocal functionals, and a hybrid too can misplace such a shell. At a charge of +4 the search's last stage found a form 1.7 eV lower in PBEsol. It isn't counted, since it moved atoms too far out for this cell, may have distorted the crystal as a whole, or didn't settle in r²SCAN, so such a state isn't ruled out, and the energy and levels at that charge may be off by as much. The study stops at a charge of −2, though the defect may have room for more electrons. So a level may be missing where the Fermi level is high.", "In our tests on seven alkali halides, DD-RSH-CAM's gap was within 0.45 eV of the measured one in five, and 0.8 and 1.3 eV too wide in the two fluorides. So this gap may be too wide, and levels may lie nearer one edge or both than is given."]}, "run_times": ["HSE06 single point, with a search for lower states, in our DFT code, 2 runs (60 to 61 atoms): 194 to 1,440 s each on 8 vCPUs (AMD EPYC, Intel Xeon).", "HSE06 relaxation, with a search for lower states, in our DFT code, 9 runs (60 to 61 atoms): 82 to 1,487 s each on 8 vCPUs (AMD EPYC, Intel Xeon).", "HSE06 band edges of the host in our DFT code (3 atoms): 7 s on 16 vCPUs (AMD EPYC).", "DD-RSH-CAM single point, with a search for lower states, in our DFT code, 2 runs (60 to 61 atoms): 270 to 2,778 s each on 8 vCPUs (AMD EPYC, Intel Xeon).", "DD-RSH-CAM relaxation, with a search for lower states, in our DFT code, 10 runs (60 to 61 atoms): 139 to 2,710 s each on 8 vCPUs (AMD EPYC, Intel Xeon).", "DD-RSH-CAM band edges of the host in our DFT code (3 atoms): 8 s on 16 vCPUs (AMD EPYC).", "HSE06 relaxation, with a search for lower states, in our DFT code, 2 runs (61 atoms): 15 to 17 s each on one H100.", "DD-RSH-CAM relaxation, with a search for lower states, in our DFT code, 2 runs (61 atoms): 27 to 32 s each on one H100.", "HSE06 single point of a reference in our DFT code (1 atoms): 21 s on 8 vCPUs (AMD EPYC).", "r²SCAN single point, with a search for lower states, in our DFT code, 7 runs (60 to 61 atoms): 30 to 179 s each on 8 vCPUs (AMD EPYC, AMD EPYC 9755, Intel Xeon).", "r²SCAN single point of a reference in our DFT code (1 atoms): 5 s on 8 vCPUs (AMD EPYC).", "G₀W₀ of the host in our DFT code (3 atoms): 6 s on 16 vCPUs (AMD EPYC).", "G₀W₀ of a doped supercell in our DFT code, 2 runs (61 atoms): 41 to 154 s each on 16 vCPUs (AMD EPYC, Intel Xeon)."]}